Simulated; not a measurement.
{"formula": "Sr2Bi2O2S3", "space_group": "C2/m", "property": "effective masses", "method": {"name": "r²SCAN without spin–orbit coupling or phonons, as the bare bands' conductivity masses, averaged over each edge's carriers at 300 K", "program": "The DFT code and BoltzTraP2 26.3.1", "known_error": "Without spin–orbit coupling, masses in compounds of Tl, Pb, Bi, Po or At can be far off, and in our tests on two lead chalcogenides were about four times the measured ones or more."}, "notes": ["A carrier's mass is the harmonic mean over directions.", "The distance to the next band is the least at one k-point, among the states within 0.1 eV of the edge.", "Spin–orbit coupling on its heavy atoms can change the masses markedly.", "Coordinates of k are in the reciprocal axes of the conventional cell.", "The remaining notes are on the crystal's structure and ground state.", "Without spin–orbit coupling, the gap in r²SCAN of a compound of Pb, Bi or Po can be far wider than the real one, as it is in PbTe and Bi₂Te₃.", "With spin–orbit coupling a gap in r²SCAN is usually too narrow, so it needn't be nearer the real one than the gap without."], "values": {"electron_mass_mₑ": 0.45, "electron_masses_by_direction_mₑ": {"along b": 0.19, "at 17° from [101]": 0.86, "at 4° from [10−1]": 4.1}, "electron_density_of_states_mass_mₑ": 0.8, "effective_density_of_conduction_states_at_300_K_per_cm3": 1.8e+19, "conduction_bottom_at": "Γ", "distance_to_the_next_conduction_band_eV": 0.79, "hole_mass_mₑ": 0.57, "hole_masses_by_direction_mₑ": {"at 15° from the normal to the bc plane": 0.32, "along b": 0.67, "at 15° from c": 1.7}, "hole_density_of_states_mass_mₑ": 0.71, "effective_density_of_valence_states_at_300_K_per_cm3": 1.5e+19, "valence_top_at": "zone-boundary point k = (1, 0, 0)", "distance_to_the_next_valence_band_eV": 1.25}, "structure": {"cell": {"a": 13.143, "b": 3.981, "c": 9.514, "beta": 124.19}, "sites": [["Sr", "4i", 0.0981, 0, 0.3913], ["Bi", "4i", 0.3079, 0, 0.8642], ["O", "4i", 0.313, 0, 0.6509], ["S", "2a", 0, 0, 0], ["S", "4i", 0.3705, 0, 0.2865]], "relaxed_in": "r²SCAN", "starting_structure": "a calculated one, made by putting other elements into a structure from the Materials Project or the Crystallography Open Database and relaxing it with the learned potential PET-OMat"}, "ground_state": {"method": "r²SCAN", "program": "dft", "energy_above_hull_meV_per_atom": 0, "magnetic_order": "none"}, "run_times": {"this_property": ["r²SCAN single point with band energies (9 atoms, 48 k-points, bands at 85 k-points): 22 s on 4 vCPUs (AMD EPYC).", "r²SCAN single point with band energies, 4 runs (9 atoms, 48 k-points): from 9 s (bands at 260 k-points) to 10 s (bands at 320 k-points) on 16 vCPUs (AMD EPYC), summing to 39 s.", "BoltzTraP2, band interpolation and Boltzmann transport (9 atoms, 2 bands, 601 irreducible k-points): 7 s on 4 vCPUs (AMD EPYC).", "Together these used 12 vCPU-minutes."]}}